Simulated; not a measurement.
{"formula": "BaMnF6", "space_group": "R-3", "property": "refractive index and optical absorption", "method": {"name": "r²SCAN+U by independent particles, moved to HSE06's gap, without excitons, local fields, phonons or spin–orbit coupling", "program": "dft", "known_error": "We have no test on magnets, and in our tests on 54 other crystals with direct gaps over 1.2 eV, it missed the refractive index measured below the gap by 3% on average."}, "notes": ["In a magnet one shift for all transitions is crude, and those within an ion's own shell, which colour many such crystals, are missing.", "The onsets share the error of HSE06's gap. In our tests on 44 magnetic insulators of 3d metals, HSE06 missed the measured gap, mostly an edge of absorption, by 0.7 eV on average, and was usually too wide.", "Coordinates of k are in the reciprocal axes of the conventional cell.", "The remaining notes are on the crystal's structure and ground state.", "In our tests on five chlorides and bromides, the gap in r²SCAN with a U was up to 1.5 eV too narrow. We have tested no fluoride, whose gap may be several eV too narrow.", "r²SCAN+U can choose the wrong magnetic order, or give one to a crystal that really has none."], "caution": "The crystal's structure or ground state is in some doubt; see the notes after the results.", "values": {"refractive_index_at_long_wavelengths": 1.6, "electronic_permittivity": 2.55, "refractive_index_at_589_nm": 1.62, "birefringence_at_long_wavelengths": 0.003, "birefringence_at_589_nm": 0.003, "abbe_number": 43, "onset_of_direct_absorption_at_1_per_μm_eV": 5.67, "onset_above_band_gap_eV": 0.13, "onset_of_direct_absorption_at_10_per_μm_eV": 6.32, "direct_absorption_at_589_nm_per_μm": 0, "efficiency_of_an_ideal_solar_cell_0.5_μm_thick_by_direct_absorption_percent": 0.0}, "structure": {"cell": {"a": 5.276, "c": 14.622}, "sites": [["Ba", "3a", 0, 0, 0], ["Mn", "3b", 0, 0, 0.5], ["F", "18f", 0.0196, 0.4491, 0.0947]], "relaxed_in": "r²SCAN+U (U = 1.7 eV on Mn)", "starting_structure": "a calculated one from the Alexandria database"}, "ground_state": {"method": "r²SCAN+U", "program": "dft", "energy_above_hull_meV_per_atom": 50, "magnetic_order": "ferromagnetic", "kind_of_order_is_decided_in_this_method": false}, "notes_on_the_results": {"notes": ["Every transition is moved up by 1.63 eV, which makes the least direct gap 5.61 eV, as in HSE06. The band gap in HSE06 is 5.54 eV, and without phonons nothing is absorbed between the two.", "The transition across r²SCAN+U's least direct gap, at the zone-boundary point k = (0, 0.5, 1), is forbidden or nearly so: its Kane energy 2|p|²/m is under 0.01 eV. The first transition at that point whose mean Kane energy is 1 eV or more lies 1.35 eV higher.", "Some polarisation reaches 1 per μm at 5.65 eV, and at 5.74 eV all of them do, a spread of 0.09 eV. By axis, it is first reached at 5.74 eV across c and 5.65 eV along c.", "Up to 13 eV, the mean ε₂, smoothed by 0.1 eV, has peaks of 3.3 at 7.1 eV, 4.3 at 8.3 eV, 2.3 at 9.8 eV and 1.4 at 12.3 eV.", "The remaining notes are on the crystal's structure and ground state.", "The crystal lies 50 meV per atom above another structure of this formula, one built by analogy with a form of BaCrF₆, in space group R-3m.", "The magnetic order is undecided, since the lowest states are too close to rank with confidence.", "The gap depends on the order: in r²SCAN+U and on the same k-points, another state, with opposed spins and no net moment, has a gap that is 0.12 eV wider."]}, "run_times": {"this_property": ["HSE06 single point with band energies (8 atoms, 50 k-points, bands at 3 k-points, spin-polarised): 16 s on 16 vCPUs (AMD EPYC).", "r²SCAN+U single point with independent-particle optics (8 atoms, 400 k-points, 71 bands, k·p interpolation between the k-points, spin-polarised): 45 s on 4 vCPUs (AMD EPYC).", "r²SCAN+U single point with independent-particle optics (8 atoms, 400 k-points, 1 k-point for the optics, 25 empty bands, spin-polarised): 28 s on 4 vCPUs (AMD EPYC).", "Together these used 9.1 vCPU-minutes."]}}